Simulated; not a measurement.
{"formula": "Al4SbAs3", "space_group": "P-43m", "property": "relaxed structure and formation energy", "method": {"name": "r²SCAN+rVV10", "program": "dft", "known_error": "On compounds with a large volume per atom in our tests, it missed measured formation enthalpies by 0.06 eV per atom and volumes by 1.7% on average. Its competing phases and elements may have used one too. Put on one zero, their energies agreed within 0.13 meV per atom in nine of ten, but about one magnetic run in fifty ended in another state."}, "notes": ["A learned potential took the relaxation's first steps, and DFT finished it. No distortion of lower symmetry was looked for, except any that an order of spins or orbitals brings, so the crystal may be unstable against one.", "The values with spin–orbit coupling rest on a further run, with no atom moved. All the others leave it out.", "The hull is built from a list of measured and predicted phases of these elements, in the same method. Most of those were relaxed by a learned potential and then loosely by DFT, which in a few left the potential's cell as it was.", "The formation energy is relative to fcc Al, rhombohedral Sb and grey As.", "Our list of phases has no other structure of this formula, so none was compared.", "Without spin–orbit coupling, a narrow gap in r²SCAN+rVV10 of a compound of Sb, Te, Hg or Tl can be too wide as well as too narrow.", "With spin–orbit coupling a gap in r²SCAN+rVV10 is usually too narrow, so it needn't be nearer the real one than the gap without."], "values": {"formation_energy_eV_per_atom": -0.485, "energy_above_hull_meV_per_atom": 30, "cohesive_energy_eV_per_atom": 3.85, "band_gap_eV": 1.06, "gap_is_direct": true, "least_direct_gap_eV": 1.06, "density_g_per_cm3": 3.89, "volume_Å3_per_atom": 24.26, "magnetic_order": "none", "formation_energy_with_spin_orbit_eV_per_atom": -0.485, "band_gap_with_spin_orbit_eV": 0.92, "least_direct_gap_with_spin_orbit_eV": 0.92, "dimensions_of_bonding": 3, "is_polar": false, "nearest_neighbours_Å": {"Al–As": 2.48, "Al–Sb": 2.6}, "neighbours": {"Al": "3 As at 2.48 Å and 1 Sb at 2.60 Å [AlAs₃Sb tetrahedron]", "Sb": "4 Al at 2.60 Å [tetrahedron]", "As": "4 Al at 2.48 Å"}, "shortest_distances_of_other_pairs_Å": {"Al–Al": 3.94}, "lowest_mixture_of_other_formulas": [{"formula": "AlAs", "space_group": "F-43m", "share_of_atoms": 0.75, "formation_energy_eV_per_atom": -0.608, "structure_is_from": "the Materials Project"}, {"formula": "AlSb", "space_group": "F-43m", "share_of_atoms": 0.25, "formation_energy_eV_per_atom": -0.238, "structure_is_from": "the Materials Project"}], "energy_above_that_mixture_meV_per_atom": 30}, "structure": {"cell": {"a": 5.79}, "sites": [["Al", "4e", 0.2591, 0.2591, 0.2591], ["Sb", "1a", 0, 0, 0], ["As", "3c", 0, 0.5, 0.5]], "relaxed_in": "r²SCAN+rVV10", "before_relaxation": {"source": "an ordered model of a disordered alloy, made by putting other elements into a structure from the Materials Project or the Crystallography Open Database and relaxing it with the learned potential PET-OMat", "space_group": "P-43m", "cell": {"a": 5.861}, "sites": [["Al", "4e", 0.259, 0.259, 0.259], ["Sb", "1a", 0, 0, 0], ["As", "3c", 0, 0.5, 0.5]]}}, "notes_on_the_results": {"notes": ["Through its 3 As, Al shares corners with 9 Al (Al–As–Al 105 to 112°). That count leaves out Sb.", "No moments survive from a start with parallel spins.", "The band gap is direct, at Γ."]}, "run_times": {"relaxation_and_ground_state": ["The learned potential PET-MAD, first guess at the structure, which DFT may not use (8 atoms): 10 s on 4 vCPUs (Intel Xeon).", "r²SCAN+rVV10 single point, 3 runs (8 atoms): from 5 s (32 k-points) to 8 s (256 k-points) on 4 vCPUs (AMD EPYC), summing to 21 s.", "r²SCAN+rVV10 relaxation (8 atoms, 54 k-points, 5 steps): 7 s on 4 vCPUs (AMD EPYC).", "r²SCAN+rVV10 single point with band energies, 2 runs (8 atoms, 54 k-points): 6 s (bands at 2 k-points) and 8 s (bands at 19 k-points) on 4 vCPUs (AMD EPYC).", "r²SCAN+rVV10+SOC single point with band energies (8 atoms, 32 k-points, bands at 7 k-points): 10 s on 4 vCPUs (AMD EPYC).", "r²SCAN+rVV10+SOC single point with band energies (8 atoms, 32 k-points, with a search for the band edges over many further k-points): 5 s on 16 vCPUs (AMD EPYC).", "Together these used 5.5 vCPU-minutes."]}}